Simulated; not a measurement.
{"material": "amorphous SrTiO₃", "defect": "Si in place of Ti", "method": "These results are calculated by density functional theory, in the hybrid HSE06 unless a key names another functional. The film is modelled by 6 periodic cells, with no surface, which were chosen from 8 for a low energy and a wide gap. First the learned potential PET-MAD-S 1.6 quenched them from the melt at about 60 K/ps, with springs to keep hot anions from pairing. r²SCAN then aged each by keeping whichever of over 100 local disturbances lowered it, and r²SCAN+rVV10 relaxed it to zero stress. Plain r²SCAN then relaxed its atoms once more. Each site is a random Ti atom of a cell. The film only relaxes about the defect, and isn't melted or annealed with it, so an impurity that was there during growth may be bonded otherwise. Our plane-wave PAW DFT code relaxed each charge at fixed volume and spin, first in r²SCAN (500 eV) from distorted starts and from the neighbouring charges' structures, and then in HSE06 (450 eV) from the best of those, at Γ. Spin–orbit coupling and zero-point motion are left out. Charged cells have Kumagai and Oba's correction, and vertical levels that of Gake et al., both in our own code, with the film's dielectric constants from perturbation theory in r²SCAN, at Γ in one to three of its cells.", "known_error": "In our tests, mostly on vacancies, H and main-group guests in oxides and nitrides, a site's thermodynamic level in HSE06 moved by 0.05 eV in VASP at the same structures (root mean square), by 0.2 in a cell four times as large, and by 0.2 with 60% more starts, which moved a mean of six sites by 0.1. Most hardly moved, and a few by 1 eV or more. Those starts moved HSE06's vertical levels by 0.4 eV, and formation energies in both HSE06 and r²SCAN by 0.2, apart from two sites in Si₃N₄. Where we compared them, HSE06's gaps of such cells lay from about 1.5 eV under measured ones (SiO₂ and AlN) to about 1 over (Nb₂O₅), so whether a level near an edge is in a real film's gap isn't settled.", "check_against_measurements": "In HSE06, eleven vertical levels in amorphous oxides were 0.9 eV from measured absorption, photoemission and detrapping energies (root mean square), which misses our bar of 0.6, though an absorption also has the attraction that these leave out. The error in a change was 1.2 eV, against 2.1 for predicting none. HSE06's thermodynamic levels in two silicate glasses failed against redox potentials in melts: under 80% of pairs were in order, and changes were worse than predicting none. A melt compensates each charge and these cells don't, and the errors follow the defect's charge, by about 1 eV for each unit.", "definitions": "A level is the Fermi level at which two relaxed charges are equal in energy, whatever barrier lies between them. A vertical level keeps the atoms of its first charge, and has no attraction between electron and hole. Each method's edges are its own highest filled and lowest empty levels of the same cell with nothing added. They can be tail states, and they and the film's own traps can lie on the miscoordinated atoms that a fast quench leaves. U is the level at which a charge gains an electron less that at which it loses one. It is given only at sites where every carrier is on or beside the defect, and the spin on the Si changes in both steps with no bond between anions made or broken, so its mean needn't be the difference of the mean levels. A carrier counts as spread if under about half of it lies in a sphere of 15 atoms' volume. So small a cell can't hold a shallow, hydrogen-like state. A state with no unpaired electron is spin-restricted. Each method has its own state of each charge, which is the lowest that it found, except that one with a spread carrier has to be 0.7 eV lower to count, and one with a carrier trapped elsewhere 0.5 eV. Charges that weren't tried can be lower, as the film itself can trap further carriers. A bond is any contact within 0.45 Å of the covalent radii's sum that no third atom bridges at over 80°. Formation energies have the Fermi level at the method's own valence edge, and exchange atoms with Si and ω-Ti. They leave out what the glass itself gained, where undoing the defect shows a gain. If the Si held all the change, its formal valence would be the charge plus 4. An atom's spin or share is that in its Voronoi cell.", "charges_tried": ["+1", "0", "−1", "−2"], "site": "5 of 6", "place_angstrom": [1.11, 5.52, 10.19], "bonds_of_the_Ti_that_was_there_in_r2scan": "O at 1.76, O at 1.83, O at 1.88, O at 2.05, O at 2.09 Å", "the_host_cells_atoms_by_number_of_bonds_in_r2scan": {"O": {"3": 14, "4": 40, "5": 9}, "Sr": {"4": 1, "6": 6, "7": 7, "8": 6, "9": 1}, "Ti": {"4": 6, "5": 13, "6": 2}}, "structure_before_relaxing_made_from_the_r2scan_host": {"lattice_angstrom": [[11.443, -0.013, 0.258], [-0.013, 11.755, 0.072], [0.257, 0.072, 11.609]], "positions_angstrom": {"O1": [4.34, 10.7, 6.06], "O2": [10.45, 4.38, 7.24], "O3": [7.35, 6.31, 5.52], "O4": [7.65, 3.07, 11.07], "O5": [8.43, 11.63, 3.08], "O6": [7.94, 4.73, 8.48], "O7": [0.7, 8.06, 2.17], "O8": [5.87, 0.9, 9.44], "O9": [1.6, 5.86, 6.23], "O10": [5.64, 9.7, 1.68], "O11": [1.73, 10.76, 7.33], "O12": [8.86, 8.79, 3.14], "O13": [4.1, 3.38, 1.82], "O14": [6.1, 6.74, 1.42], "O15": [4.25, 10.27, 8.9], "O16": [2.01, 8.02, 4.52], "O17": [1.62, 9.99, 0.01], "O18": [11.07, 3.3, 2.22], "O19": [4.12, 8.38, 11.64], "O20": [3.61, 1.68, 7.8], "O21": [8.29, 1.1, 8.62], "O22": [6.29, 0.63, 0.4], "O23": [1.92, 2.21, 3.44], "O24": [10.92, 5.05, 10.88], "O25": [8.32, 4.06, 1.99], "O26": [9.1, 7.48, 9.55], "O27": [6.93, 8.7, 7.88], "O28": [6.78, 1.25, 5.83], "O29": [1.42, 7.29, 11.26], "O30": [10.83, 2.08, 9.35], "O31": [1.5, 4.2, 8.92], "O32": [3.28, 1.31, 10.6], "O33": [2.77, 9.96, 2.52], "O34": [6.41, 3.87, 4.33], "O35": [11.38, 11.18, 10.35], "O36": [10.83, 11.77, 7.63], "O37": [3.12, 6.99, 1.96], "O38": [9.72, 2.62, 4.62], "O39": [10.05, 9.52, 0.48], "O40": [3.29, 8.16, 7.22], "O41": [9.75, 6.94, 1.4], "O42": [9.05, 0.6, 10.99], "O43": [6.82, 9.38, 10.59], "O44": [9.16, 10.25, 9.05], "O45": [3.76, 3.14, 5.32], "O46": [4.75, 3.79, 9.49], "O47": [4.45, 5.95, 5.08], "O48": [1.23, 6.91, 8.7], "O49": [-0.01, 8.61, 6.85], "O50": [5.95, 3.65, 6.85], "O51": [1.03, 10.86, 4.77], "O52": [1.07, 2.55, 6.78], "O53": [9.89, 10.51, 5.44], "O54": [0.07, 0.87, 0.72], "O55": [2.14, 4.75, 11.5], "O56": [11.34, 10.33, 2.57], "O57": [6.95, 10.01, 5.02], "O58": [4.85, 1.55, 3.76], "O59": [4.7, 8.03, 3.62], "O60": [6.16, 5.99, 10.2], "O61": [2.41, 4.99, 3.53], "O62": [5.42, 6.05, 7.55], "O63": [10.15, 5.37, 3.9], "Sr64": [5.04, 10.84, 3.7], "Sr65": [5.62, 8.16, 5.9], "Sr66": [10.92, 0.76, 3.5], "Sr67": [7.92, 6.43, 3.09], "Sr68": [4.25, 5.22, 0.27], "Sr69": [1.53, 0.77, 8.87], "Sr70": [3.31, 4.34, 7.3], "Sr71": [9.17, 6.46, 7.28], "Sr72": [0.46, 4.13, 4.95], "Sr73": [6.42, 2.5, 1.97], "Sr74": [8.48, 2.77, 6.85], "Sr75": [2.6, 0.95, 5.59], "Sr76": [4.97, 7.93, 9.34], "Sr77": [6.53, 11.28, 7.51], "Sr78": [7.78, 10.48, 0.9], "Sr79": [8.44, 5.74, 11.17], "Sr80": [11.22, 8.72, 9.87], "Sr81": [4.69, 10.92, 11.26], "Sr82": [1.95, 2.4, 0.84], "Sr83": [0.48, 5.67, 1.74], "Sr84": [10.16, 2.73, 11.69], "Ti85": [7.4, 1.41, 10.54], "Ti86": [1.54, 7.42, 6.98], "Ti87": [4.41, 1.97, 9.35], "Ti88": [3.33, 3.31, 3.5], "Ti89": [9.64, 3.79, 3.23], "Ti90": [9.81, 0.26, 9.21], "Ti91": [7.98, 8.91, 9.33], "Ti92": [11.54, 3.4, 8.27], "Ti93": [1.34, 9.54, 3.39], "Ti94": [11.37, 10.42, 6.56], "Ti95": [3.36, 10.01, 7.39], "Ti96": [6.2, 4.89, 8.77], "Ti97": [5.63, 2.43, 5.22], "Ti98": [8.51, 10.29, 4.24], "Ti99": [2.12, 8.31, 0.69], "Ti100": [4.94, 8.05, 1.75], "Ti101": [3.2, 6.8, 3.87], "Ti102": [0.03, 10.91, 0.3], "Ti103": [10.31, 8.51, 1.99], "Ti104": [5.98, 5.17, 5.72], "Si105": [1.11, 5.52, 10.19]}}, "gap_in_hse06_ev": 4.97, "gap_in_r2scan_ev": 3.64, "levels": [{"charges": "+1/0", "above_valence_edge_in_hse06_ev": 0.88, "below_conduction_edge_in_hse06_ev": 4.09, "above_valence_edge_in_r2scan_ev": 0.22, "notes_on_hse06": ["Here the spin changes on the atoms beside the Si, and hardly on the Si itself."]}, {"charges": "0/−1", "above_valence_edge_in_hse06_ev": 4.04, "below_conduction_edge_in_hse06_ev": 0.93, "above_valence_edge_in_r2scan_ev": 3.38, "notes_on_hse06": ["Here a carrier lies mainly on the film's atoms beyond the defect's first neighbours at charge −1, in a trap that the film has anyway or that the defect made."]}, {"charges": "−1/−2", "above_valence_edge_in_hse06_ev": 4.49, "below_conduction_edge_in_hse06_ev": 0.48, "above_valence_edge_in_r2scan_ev": 3.56, "notes_on_hse06": ["Here a carrier lies mainly on the film's atoms beyond the defect's first neighbours at charge −1 and −2, in a trap that the film has anyway or that the defect made."]}], "vertical_levels": [{"from_charge": "+1", "to_charge": "0", "above_valence_edge_in_hse06_ev": 2.83, "below_conduction_edge_in_hse06_ev": 2.14}, {"from_charge": "0", "to_charge": "+1", "above_valence_edge_in_hse06_ev": -0.29, "below_conduction_edge_in_hse06_ev": 5.25, "notes_on_hse06": ["Here it lies within the valence band."]}], "states_in_hse06": [{"charge": "+1", "unpaired_electrons": 1, "carriers": "on or beside the defect", "lowest_of_the_charges_tried_at_fermi_levels": "below 0.88 eV", "formation_energy_in_r2scan_ev": 0.83, "correction_included_in_hse06_ev": -0.03, "bonds_of_the_added_Si": "O at 1.61, O at 1.61, O at 1.64, O at 1.68 Å", "atoms_with_most_spin": [{"atom": "O48", "spin": 0.67, "from_the_added_atom_angstrom": 1.7, "bonds": "Si at 1.68, Sr at 2.55 Å"}, {"atom": "O29", "spin": 0.28, "from_the_added_atom_angstrom": 2.9, "bonds": "Ti at 1.80, Sr at 2.54, Sr at 2.63, Ti at 2.68 Å"}], "unpaired_electrons_tried_in_either_method": [1], "starts": {"HSE06": 3, "r²SCAN": 12}, "largest_force_ev_per_angstrom": 0.027, "relaxed_positions_of_atoms_that_moved_over_0.15_angstrom": {"O5": [8.43, 11.5, 3.23], "O7": [0.16, 7.91, 2.9], "O9": [1.44, 5.93, 6.58], "O10": [5.6, 9.8, 1.8], "O12": [8.74, 8.73, 2.99], "O13": [3.99, 3.51, 1.77], "O16": [2.1, 7.91, 4.67], "O17": [1.74, 10.19, -0.05], "O24": [10.94, 4.91, 10.8], "O28": [6.62, 1.22, 5.7], "O29": [1.12, 7.66, 11.79], "O33": [2.52, 9.52, 2.4], "O41": [9.66, 6.83, 1.35], "O48": [1.53, 6.68, 9.79], "O49": [0.21, 8.62, 6.98], "O53": [10.05, 10.16, 5.42], "O55": [1.97, 4.71, 11.57], "O57": [7.12, 9.93, 5.17], "O58": [4.85, 1.75, 3.63], "O59": [4.78, 7.9, 3.62], "Sr64": [5.59, 11.2, 3.84], "Sr68": [4.1, 5.34, 0.21], "Sr73": [6.31, 2.68, 1.8], "Sr80": [11.26, 8.55, 9.95], "Ti86": [1.69, 7.61, 6.45], "Ti93": [1.05, 9.47, 3.39], "Ti98": [8.62, 10.09, 4.27], "Ti99": [2.25, 8.58, 0.75], "Ti103": [10.23, 8.37, 1.94], "Si105": [1.07, 5.15, 10.3]}}, {"charge": "0", "unpaired_electrons": 0, "lowest_of_the_charges_tried_at_fermi_levels": "above 0.88 eV and below 4.04 eV", "formation_energy_in_r2scan_ev": 1.05, "bonds_of_the_added_Si": "O at 1.61, O at 1.64, O at 1.66, O at 1.66 Å", "unpaired_electrons_tried_in_either_method": [0], "starts": {"HSE06": 2, "r²SCAN": 11}, "largest_force_ev_per_angstrom": 0.043, "relaxed_positions_of_atoms_that_moved_over_0.15_angstrom": {"O5": [8.5, 11.48, 3.27], "O7": [-0.02, 7.95, 3.11], "O9": [1.47, 5.86, 6.57], "O10": [5.56, 9.83, 1.83], "O12": [8.74, 8.73, 2.89], "O13": [3.94, 3.55, 1.75], "O16": [2.07, 7.89, 4.76], "O17": [1.76, 10.3, -0.06], "O24": [10.98, 4.81, 10.39], "O28": [6.63, 1.21, 5.68], "O29": [0.93, 7.94, 12.13], "O31": [1.65, 3.97, 9.08], "O33": [2.45, 9.52, 2.49], "O35": [11.37, 11.05, 10.19], "O36": [10.76, 11.74, 7.49], "O41": [9.68, 6.8, 1.28], "O44": [8.95, 10.35, 8.86], "O48": [1.57, 6.61, 9.55], "O49": [0.22, 8.58, 7.04], "O53": [10.09, 9.96, 5.42], "O54": [-0.01, 0.84, 0.56], "O55": [1.88, 4.82, 11.54], "O57": [7.16, 9.86, 5.14], "O58": [4.88, 1.76, 3.59], "Sr64": [5.63, 11.21, 3.88], "Sr68": [4.04, 5.42, 0.22], "Sr73": [6.28, 2.75, 1.77], "Sr79": [8.54, 5.68, 10.98], "Sr80": [11.37, 8.38, 10.0], "Sr83": [0.56, 5.76, 1.9], "Ti86": [1.7, 7.56, 6.55], "Ti93": [0.93, 9.48, 3.45], "Ti98": [8.67, 10.01, 4.24], "Ti99": [2.2, 8.73, 0.83], "Ti102": [-0.01, 10.89, 0.12], "Ti103": [10.31, 8.33, 1.84], "Si105": [1.15, 5.17, 10.12]}}, {"charge": "−1", "unpaired_electrons": 1, "carriers": "some trapped elsewhere in the film", "lowest_of_the_charges_tried_at_fermi_levels": "above 4.04 eV and below 4.49 eV", "formation_energy_in_r2scan_ev": 4.43, "correction_included_in_hse06_ev": 0.2, "bonds_of_the_added_Si": "O at 1.61, O at 1.64, O at 1.64, O at 1.67 Å", "atoms_with_most_spin": [{"atom": "Ti93", "spin": 0.81, "from_the_added_atom_angstrom": 6.6, "bonds": "O at 1.85, O at 1.97, O at 2.03, O at 2.07, O at 2.26, O at 2.39 Å"}], "other_minima": [{"uncorrected_energy_over_this_in_hse06_ev": 0.13, "unpaired_electrons": 1}], "unpaired_electrons_tried_in_either_method": [1], "starts": {"HSE06": 3, "r²SCAN": 22}, "largest_force_ev_per_angstrom": 0.024, "relaxed_positions_of_atoms_that_moved_over_0.15_angstrom": {"O1": [4.51, 10.71, 6.16], "O2": [10.43, 4.2, 7.34], "O4": [7.75, 3.09, 10.95], "O5": [8.5, 11.44, 3.32], "O7": [-0.14, 7.85, 3.04], "O9": [1.44, 5.84, 6.57], "O10": [5.52, 9.91, 1.91], "O12": [8.64, 8.71, 2.86], "O13": [3.96, 3.59, 1.78], "O14": [5.91, 6.92, 1.58], "O15": [4.0, 10.35, 9.05], "O16": [1.97, 7.88, 4.8], "O17": [1.64, 10.37, -0.14], "O19": [4.03, 8.53, 11.78], "O20": [3.53, 1.63, 7.93], "O21": [8.39, 1.23, 8.6], "O24": [11.0, 4.96, 10.61], "O27": [6.63, 8.78, 8.09], "O28": [6.68, 1.23, 5.67], "O29": [0.85, 7.97, 12.12], "O30": [11.03, 1.84, 9.3], "O31": [1.56, 4.01, 9.05], "O32": [3.47, 1.4, 10.74], "O33": [2.37, 9.52, 2.48], "O34": [6.43, 4.05, 4.3], "O35": [11.24, 10.94, 10.15], "O36": [10.61, 11.63, 7.39], "O37": [3.05, 6.94, 2.1], "O39": [9.88, 9.48, 0.37], "O41": [9.58, 6.76, 1.26], "O43": [6.82, 9.35, 10.77], "O44": [8.77, 10.39, 8.89], "O48": [1.61, 6.64, 9.5], "O49": [0.2, 8.55, 7.09], "O51": [0.95, 11.06, 4.77], "O53": [10.28, 9.73, 5.22], "O54": [0.0, 0.84, 0.51], "O55": [1.98, 4.85, 11.5], "O56": [11.24, 10.28, 2.33], "O57": [7.28, 9.84, 5.25], "O58": [4.96, 1.76, 3.57], "O59": [4.58, 8.1, 3.78], "O61": [2.38, 4.97, 3.71], "O63": [10.05, 5.25, 3.92], "Sr64": [5.73, 11.23, 3.97], "Sr68": [4.06, 5.5, 0.33], "Sr69": [1.75, 0.42, 9.26], "Sr73": [6.27, 2.73, 1.7], "Sr76": [4.74, 7.94, 9.45], "Sr77": [6.76, 11.31, 7.51], "Sr79": [8.57, 5.69, 10.97], "Sr80": [11.31, 8.36, 10.02], "Sr81": [4.84, 11.01, 11.33], "Ti86": [1.67, 7.54, 6.61], "Ti92": [11.62, 3.25, 8.3], "Ti93": [0.76, 9.36, 3.6], "Ti97": [5.66, 2.56, 5.11], "Ti98": [8.73, 9.94, 4.23], "Ti99": [2.09, 8.85, 0.86], "Ti100": [4.8, 8.25, 1.93], "Ti102": [-0.14, 10.85, 0.23], "Ti103": [10.23, 8.31, 1.8], "Si105": [1.16, 5.22, 10.13]}}, {"charge": "−2", "unpaired_electrons": 2, "carriers": "some trapped elsewhere in the film", "lowest_of_the_charges_tried_at_fermi_levels": "above 4.49 eV", "formation_energy_in_r2scan_ev": 7.99, "correction_included_in_hse06_ev": 0.6, "bonds_of_the_added_Si": "O at 1.61, O at 1.64, O at 1.65, O at 1.67 Å", "atoms_with_most_spin": [{"atom": "Ti94", "spin": 0.88, "from_the_added_atom_angstrom": 6.6, "bonds": "O at 1.84, O at 1.98, O at 2.01, O at 2.08, O at 2.16 Å"}, {"atom": "Ti93", "spin": 0.84, "from_the_added_atom_angstrom": 6.6, "bonds": "O at 1.88, O at 1.99, O at 2.00, O at 2.03, O at 2.29, O at 2.39 Å"}], "other_minima": [{"uncorrected_energy_over_this_in_hse06_ev": 0.02, "unpaired_electrons": 0}], "unpaired_electrons_tried_in_either_method": [0, 2], "starts": {"HSE06": 4, "r²SCAN": 22}, "largest_force_ev_per_angstrom": 0.042, "relaxed_positions_of_atoms_that_moved_over_0.15_angstrom": {"O1": [4.49, 10.72, 6.12], "O2": [10.43, 4.24, 7.31], "O5": [8.42, 11.46, 3.23], "O7": [-0.16, 7.87, 2.99], "O9": [1.46, 5.81, 6.56], "O10": [5.48, 9.9, 1.87], "O12": [8.63, 8.71, 2.79], "O13": [3.96, 3.59, 1.77], "O14": [5.88, 6.93, 1.58], "O15": [4.09, 10.33, 9.01], "O16": [1.95, 7.85, 4.76], "O17": [1.61, 10.37, -0.24], "O19": [4.01, 8.49, 11.73], "O21": [8.34, 1.27, 8.61], "O24": [11.01, 4.92, 10.5], "O26": [9.09, 7.55, 9.41], "O27": [6.66, 8.75, 8.05], "O28": [6.68, 1.23, 5.67], "O29": [0.85, 7.95, 12.06], "O30": [10.98, 1.94, 9.32], "O31": [1.63, 4.01, 9.06], "O32": [3.43, 1.41, 10.72], "O33": [2.4, 9.49, 2.39], "O34": [6.44, 4.04, 4.29], "O35": [11.21, 11.0, 10.1], "O36": [10.54, 11.78, 7.42], "O37": [3.06, 6.89, 2.1], "O39": [9.88, 9.49, 0.31], "O41": [9.59, 6.74, 1.22], "O44": [8.74, 10.41, 8.87], "O48": [1.63, 6.64, 9.5], "O49": [0.16, 8.46, 7.05], "O51": [1.04, 11.02, 4.67], "O53": [10.24, 9.89, 5.04], "O54": [-0.02, 0.86, 0.49], "O55": [1.96, 4.86, 11.51], "O56": [11.27, 10.27, 2.25], "O57": [7.24, 9.85, 5.22], "O58": [4.96, 1.77, 3.56], "O59": [4.56, 8.11, 3.76], "O61": [2.38, 4.95, 3.72], "O63": [10.06, 5.25, 3.94], "Sr64": [5.7, 11.22, 3.93], "Sr66": [10.91, 0.64, 3.41], "Sr68": [4.07, 5.5, 0.31], "Sr69": [1.68, 0.54, 9.19], "Sr71": [9.32, 6.44, 7.22], "Sr73": [6.28, 2.72, 1.7], "Sr76": [4.76, 7.94, 9.41], "Sr77": [6.7, 11.31, 7.51], "Sr79": [8.61, 5.69, 10.91], "Sr80": [11.34, 8.39, 9.95], "Sr81": [4.82, 11.01, 11.29], "Sr83": [0.53, 5.79, 1.85], "Ti86": [1.64, 7.52, 6.57], "Ti90": [9.82, 0.19, 9.06], "Ti93": [0.78, 9.4, 3.55], "Ti97": [5.66, 2.56, 5.11], "Ti98": [8.68, 9.96, 4.16], "Ti99": [2.07, 8.87, 0.77], "Ti100": [4.76, 8.25, 1.91], "Ti102": [-0.16, 10.88, 0.16], "Ti103": [10.24, 8.31, 1.75], "Si105": [1.18, 5.22, 10.11]}}]}